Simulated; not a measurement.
{"formula": "Zn4P6N12Se", "space_group": "I-43m", "property": "dielectric response", "method": {"name": "r²SCAN perturbation theory, at 0 K", "program": "dft", "known_error": "In our tests against measurements, in r²SCAN, electronic permittivities of main-group and closed-shell compounds were typically 4% too high (65 crystals), and static ones under 20 were 4% off (85, mostly measured at room temperature)."}, "notes": ["The indices and the reflectance, at normal incidence, hold well below the gap and above the vibrations, and the polarisability is by Clausius and Mossotti's relation.", "Tensors have x along a and y in the plane of a and b, and a Born tensor is that of the atom at its site's listed position, with a row for each direction of the field.", "The listed frequencies are harmonic, at Γ and transverse, with each degenerate set given once. Stability away from Γ wasn't calculated.", "The static permittivity is for a cell that keeps its shape, so it leaves out any part from a piezoelectric strain.", "The remaining notes are on the crystal's structure and ground state.", "The gap in r²SCAN is typically 20 to 30% too narrow, by our tests."], "structure": {"cell": {"a": 8.225}, "sites": [["Zn", "8c", 0.1716, 0.1716, 0.1716], ["P", "12d", 0.25, 0.5, 0], ["N", "24g", 0.141, 0.141, 0.4128], ["Se", "2a", 0, 0, 0]], "relaxed_in": "r²SCAN", "starting_structure": "a calculated one from the Open Quantum Materials Database"}, "values": {"static_permittivity": 8.18, "electronic_permittivity": 4.3, "ionic_permittivity": 3.88, "refractive_index": 2.07, "principal_refractive_indices": [2.075, 2.075, 2.075], "birefringence": 0.0, "reflectance_below_the_gap": 0.122, "electronic_polarisability_Å3_per_formula_unit": 34.8, "static_permittivity_tensor": [[8.18, 0, 0], [0, 8.18, 0], [0, 0, 8.18]], "electronic_permittivity_tensor": [[4.3, 0, 0], [0, 4.3, 0], [0, 0, 4.3]], "born_charges_e": [{"site": "Zn", "mean": 2.09, "tensor": [[2.09, 0.14, 0.14], [0.14, 2.09, 0.14], [0.14, 0.14, 2.09]]}, {"site": "P", "mean": 3.92, "tensor": [[4.28, 0, 0], [0, 3.74, 0.18], [0, -0.18, 3.74]]}, {"site": "N", "mean": -2.54, "tensor": [[-2.62, 1.04, 0.15], [1.04, -2.62, 0.15], [0.08, 0.08, -2.39]]}, {"site": "Se", "mean": -1.34}], "infrared_active_frequencies_cm-1": [119, 200, 207, 289, 439, 561, 589, 852, 900, 1027], "permittivity_that_each_adds": [0.07, 1.04, 0.16, 0.12, 0.24, 0.52, 0.29, 0.51, 0.17, 0.75], "other_optical_frequencies_cm-1": [155, 181, 191, 266, 288, 380, 398, 413, 508, 662, 732, 739, 766, 974, 1038, 1119, 1140], "highest_polar_longitudinal_frequency_cm-1": 1147}, "ground_state": {"method": "r²SCAN", "program": "dft", "energy_above_hull_meV_per_atom": 0, "magnetic_order": "none"}, "notes_on_the_results": {"notes": ["Of the 3.88 that the ions add to the mean permittivity, 1.04 comes from the vibration at 200 cm⁻¹ (kinetic energy 48% Zn, 32% N and 18% P), 0.75 from that at 1027 cm⁻¹ (83% N and 17% P) and 0.52 from that at 561 cm⁻¹ (51% P and 48% N). The polar vibrations' mean frequency, weighted by what each adds and taken over inverse squares, is 323 cm⁻¹. That leaves out those under 200 cm⁻¹, which together add only 0.07.", "The lowest optical vibration's kinetic energy is 60% Zn and 29% Se, and the highest one's 84% N and 16% P."]}, "run_times": {"this_property": ["r²SCAN DFPT Γ-point phonons, permittivity and Born charges with their ground state (23 atoms, 32 k-points, 160-point k-mesh for the field's response in a reduced basis): 7.8 min on 16 vCPUs (Intel Xeon)."]}}